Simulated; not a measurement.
{"material": "amorphous Si₀.₉Nb₀.₁O₂.₀₅ on 4H-SiC", "family": "amorphous insulators on GaN and silicon carbide", "design": {"channel": "4H-SiC", "host": "Si", "guest": "Nb", "share": 0.1, "nitrogen": 0}, "what": "one periodic stack of amorphous Si₀.₉Nb₀.₁O₂.₀₅ and 4H-SiC(0001), with two interfaces", "formula": "Nb4C120H24O84Si151", "method": "Quenched from the melt with the learned potential PET-MAD, and partly relaxed in r²SCAN with the channel's inner planes held. The barriers use this stack's line-up, HSE06 edges for the channel, and dielectric-dependent PBE0 edges for the vibrating glass. The channel is two mirrored halves, whose backs are capped with hydrogen and face each other across a gap.", "check_against_measurements": {"summary": "Barriers for holes were compared with 18 photoemission values from three groups, mostly of simple oxides on GaN. A change of insulator within one group's values was 0.63 eV off, against 1.03 eV for predicting no change, but among the metal oxides alone it was hardly better than predicting no change. Barriers for electrons failed the same check (1.6 eV off, no better than no change), and oxynitrides, the interface's own dipole and the other properties are unchecked.", "properties": {"barrier for holes": {"bar": "missed, with an error in a change of 0.63 eV, where 0.5 was allowed and predicting no change gives 1.03", "least_change_taken_as_resolved": "0.65 eV"}}, "failed": {"barrier for electrons": "an error in a change of 1.63 eV, against a bar of 0.50 and 1.60 for predicting no change"}}, "known_limit": "Against 12 measured cases on GaN and SiC, ten of this method's conduction edges were within about 0.8 eV, as often high as low. MgO's was about 3 eV too low, and that of an oxide of Al and Ti 1.5 eV too high. So a change in the barrier for electrons between insulators was no better than predicting none.", "caveats": ["By our own rule, a cell is partly crystallised if its cations' strongest Bragg peak is over half a perfect crystal's. Glassy ones have 0.15 to 0.4 of it, and some lie between.", "The hybrid's gaps of these glasses can miss those of real films by about 2 eV either way. Silica's is 9.9 eV against a measured 8.9 (Afanas'ev and Stesmans, 2000), and MgO's barriers on GaN are 2.3 eV for holes and 0.1 for electrons, against a measured 1.2 and 2.8 (Supardan and colleagues, 2019)."], "against_photoemission": "This very pair wasn't compared. In the check's SiO₂ on 4H-SiC, the insulator's conduction edge over the channel's valence edge is 0.13 eV above one group's measured value, and the barrier for holes is 0.88 eV above one group's measured value. This design may miss by another amount.", "quench_ps": 13.8, "partly_crystallised": false, "strongest_bragg_peak_of_the_cations": 0.279, "barriers_ev": {"electrons": 1.755, "holes": 3.726}, "r2scan_gap_at_one_k_point_ev": 2.978, "largest_force_left_ev_angstrom": 0.046, "structure_from_learned_potential": {"lattice_angstrom": [[9.228, 5.328, 0.0], [-9.228, 5.328, 0.0], [0.0, 0.0, 46.413]], "sites_fractional": [["Si", 0.0113, 0.503, 0.5919], ["Si", 0.162, 0.8364, 0.5924], ["Si", 0.9978, 0.9988, 0.5884], ["Si", 0.1629, 0.3304, 0.5885], ["Si", 0.3444, 0.6715, 0.5901], ["Si", 0.3244, 0.1616, 0.5924], ["Si", 0.4922, 0.4938, 0.5899], ["Si", 0.6697, 0.8428, 0.5905], ["Si", 0.4947, 0.0036, 0.5895], ["Si", 0.6694, 0.3272, 0.5916], ["Si", 0.8244, 0.6648, 0.5932], ["Si", 0.8372, 0.1669, 0.5877], ["C", 0.1729, 0.6733, 0.5789], ["C", 0.3267, 0.9995, 0.577], ["C", 0.1656, 0.1661, 0.5761], ["C", 0.3303, 0.499, 0.5759], ["C", 0.5029, 0.8402, 0.5766], ["C", 0.4988, 0.3282, 0.579], ["C", 0.6609, 0.667, 0.5784], ["C", 0.8347, 0.0001, 0.575], ["C", 0.6668, 0.1645, 0.576], ["C", 0.8362, 0.5008, 0.5803], ["C", 0.9937, 0.8279, 0.5774], ["C", 0.0002, 0.336, 0.5756], ["Si", 0.1679, 0.6684, 0.537], ["Si", 0.3315, 0.9998, 0.5364], ["Si", 0.167, 0.1666, 0.5358], ["Si", 0.3328, 0.5, 0.5357], ["Si", 0.5006, 0.8347, 0.536], ["Si", 0.4994, 0.3316, 0.537], ["Si", 0.6659, 0.6671, 0.5368], ["Si", 0.8334, 0.9996, 0.5352], ["Si", 0.6664, 0.1663, 0.5358], ["Si", 0.8341, 0.5004, 0.5375], ["Si", 0.9985, 0.8315, 0.5366], ["Si", 0.0, 0.3343, 0.5356], ["C", 0.1667, 0.5, 0.5227], ["C", 0.3333, 0.8333, 0.5227], ["C", 0.1667, 1.0, 0.5227], ["C", 0.3333, 0.3333, 0.5227], ["C", 0.5, 0.6667, 0.5227], ["C", 0.5, 0.1667, 0.5227], ["C", 0.6667, 0.5, 0.5227], ["C", 0.8333, 0.8333, 0.5227], ["C", 0.6667, 1.0, 0.5227], ["C", 0.8333, 0.3333, 0.5227], ["C", 0.0, 0.6667, 0.5227], ["C", 0.0, 0.1667, 0.5227], ["Si", 0.1667, 0.5, 0.4819], ["Si", 0.3333, 0.8333, 0.4819], ["Si", 0.1667, 1.0, 0.4819], ["Si", 0.3333, 0.3333, 0.4819], ["Si", 0.5, 0.6667, 0.4819], ["Si", 0.5, 0.1667, 0.4819], ["Si", 0.6667, 0.5, 0.4819], ["Si", 0.8333, 0.8333, 0.4819], ["Si", 0.6667, 1.0, 0.4819], ["Si", 0.8333, 0.3333, 0.4819], ["Si", 0.0, 0.6667, 0.4819], ["Si", 0.0, 0.1667, 0.4819], ["C", 0.1667, 0.6667, 0.4684], ["C", 0.3333, 0.0, 0.4684], ["C", 0.1667, 0.1667, 0.4684], ["C", 0.3333, 0.5, 0.4684], ["C", 0.5, 0.8333, 0.4684], ["C", 0.5, 0.3333, 0.4684], ["C", 0.6667, 0.6667, 0.4684], ["C", 0.8333, 0.0, 0.4684], ["C", 0.6667, 0.1667, 0.4684], ["C", 0.8333, 0.5, 0.4684], ["C", 0.0, 0.8333, 0.4684], ["C", 0.0, 0.3333, 0.4684], ["Si", 0.1667, 0.6667, 0.4277], ["Si", 0.3333, 0.0, 0.4277], ["Si", 0.1667, 0.1667, 0.4277], ["Si", 0.3333, 0.5, 0.4277], ["Si", 0.5, 0.8333, 0.4277], ["Si", 0.5, 0.3333, 0.4277], ["Si", 0.6667, 0.6667, 0.4277], ["Si", 0.8333, 0.0, 0.4277], ["Si", 0.6667, 0.1667, 0.4277], ["Si", 0.8333, 0.5, 0.4277], ["Si", 0.0, 0.8333, 0.4277], ["Si", 0.0, 0.3333, 0.4277], ["C", 1.0, 0.5, 0.4142], ["C", 0.1667, 0.8333, 0.4142], ["C", 0.0, 0.0, 0.4142], ["C", 0.1667, 0.3333, 0.4142], ["C", 0.3333, 0.6667, 0.4142], ["C", 0.3333, 0.1667, 0.4142], ["C", 0.5, 0.5, 0.4142], ["C", 0.6667, 0.8333, 0.4142], ["C", 0.5, 1.0, 0.4142], ["C", 0.6667, 0.3333, 0.4142], ["C", 0.8333, 0.6667, 0.4142], ["C", 0.8333, 0.1667, 0.4142], ["Si", 1.0, 0.5, 0.3734], ["Si", 0.1667, 0.8333, 0.3734], ["Si", 0.0, 0.0, 0.3734], ["Si", 0.1667, 0.3333, 0.3734], ["Si", 0.3333, 0.6667, 0.3734], ["Si", 0.3333, 0.1667, 0.3734], ["Si", 0.5, 0.5, 0.3734], ["Si", 0.6667, 0.8333, 0.3734], ["Si", 0.5, 1.0, 0.3734], ["Si", 0.6667, 0.3333, 0.3734], ["Si", 0.8333, 0.6667, 0.3734], ["Si", 0.8333, 0.1667, 0.3734], ["C", 0.1667, 0.6667, 0.3599], ["C", 0.3333, 0.0, 0.3599], ["C", 0.1667, 0.1667, 0.3599], ["C", 0.3333, 0.5, 0.3599], ["C", 0.5, 0.8333, 0.3599], ["C", 0.5, 0.3333, 0.3599], ["C", 0.6667, 0.6667, 0.3599], ["C", 0.8333, 0.0, 0.3599], ["C", 0.6667, 0.1667, 0.3599], ["C", 0.8333, 0.5, 0.3599], ["C", 0.0, 0.8333, 0.3599], ["C", 0.0, 0.3333, 0.3599], ["H", 0.1667, 0.6667, 0.3368], ["H", 0.3333, 0.0, 0.3368], ["H", 0.1667, 0.1667, 0.3368], ["H", 0.3333, 0.5, 0.3368], ["H", 0.5, 0.8333, 0.3368], ["H", 0.5, 0.3333, 0.3368], ["H", 0.6667, 0.6667, 0.3368], ["H", 0.8333, 0.0, 0.3368], ["H", 0.6667, 0.1667, 0.3368], ["H", 0.8333, 0.5, 0.3368], ["H", 0.0, 0.8333, 0.3368], ["H", 0.0, 0.3333, 0.3368], ["Si", 0.9998, 0.5014, 0.0022], ["Si", 0.1755, 0.8324, 0.9987], ["Si", 0.9988, 0.0005, 0.0005], ["Si", 0.1648, 0.3373, 0.0012], ["Si", 0.3316, 0.666, 0.0011], ["Si", 0.3235, 0.165, 0.9975], ["Si", 0.5042, 0.5037, 0.9988], ["Si", 0.663, 0.8381, 0.999], ["Si", 0.507, 0.0084, 0.0007], ["Si", 0.6681, 0.3401, 0.9988], ["Si", 0.8358, 0.6707, 0.0006], ["Si", 0.8384, 0.1738, 0.0018], ["C", 0.1668, 0.6672, 0.0146], ["C", 0.3355, 0.0044, 0.0121], ["C", 0.1641, 0.1687, 0.0137], ["C", 0.337, 0.5015, 0.013], ["C", 0.4983, 0.8362, 0.0138], ["C", 0.4962, 0.3321, 0.0117], ["C", 0.6677, 0.6722, 0.013], ["C", 0.8317, 0.0011, 0.0132], ["C", 0.6708, 0.1751, 0.0137], ["C", 0.8328, 0.5029, 0.0141], ["C", 0.006, 0.8351, 0.0124], ["C", 0.0018, 0.3373, 0.0162], ["Si", 0.1666, 0.6671, 0.0547], ["Si", 0.3335, 0.001, 0.0536], ["Si", 0.1665, 0.1671, 0.0542], ["Si", 0.3344, 0.5002, 0.0541], ["Si", 0.4998, 0.8338, 0.0543], ["Si", 0.4988, 0.3325, 0.0533], ["Si", 0.6665, 0.6678, 0.0539], ["Si", 0.8328, 0.9998, 0.0542], ["Si", 0.6674, 0.1688, 0.0543], ["Si", 0.8329, 0.5001, 0.0545], ["Si", 0.0015, 0.8333, 0.0538], ["Si", 0.0003, 0.3338, 0.0555], ["C", 0.1667, 0.5, 0.0677], ["C", 0.3333, 0.8333, 0.0677], ["C", 0.1667, 1.0, 0.0677], ["C", 0.3333, 0.3333, 0.0677], ["C", 0.5, 0.6667, 0.0677], ["C", 0.5, 0.1667, 0.0677], ["C", 0.6667, 0.5, 0.0677], ["C", 0.8333, 0.8333, 0.0677], ["C", 0.6667, 1.0, 0.0677], ["C", 0.8333, 0.3333, 0.0677], ["C", 0.0, 0.6667, 0.0677], ["C", 0.0, 0.1667, 0.0677], ["Si", 0.1667, 0.5, 0.1085], ["Si", 0.3333, 0.8333, 0.1085], ["Si", 0.1667, 1.0, 0.1085], ["Si", 0.3333, 0.3333, 0.1085], ["Si", 0.5, 0.6667, 0.1085], ["Si", 0.5, 0.1667, 0.1085], ["Si", 0.6667, 0.5, 0.1085], ["Si", 0.8333, 0.8333, 0.1085], ["Si", 0.6667, 1.0, 0.1085], ["Si", 0.8333, 0.3333, 0.1085], ["Si", 0.0, 0.6667, 0.1085], ["Si", 0.0, 0.1667, 0.1085], ["C", 0.1667, 0.6667, 0.1221], ["C", 0.3333, 0.0, 0.1221], ["C", 0.1667, 0.1667, 0.1221], ["C", 0.3333, 0.5, 0.1221], ["C", 0.5, 0.8333, 0.1221], ["C", 0.5, 0.3333, 0.1221], ["C", 0.6667, 0.6667, 0.1221], ["C", 0.8333, 0.0, 0.1221], ["C", 0.6667, 0.1667, 0.1221], ["C", 0.8333, 0.5, 0.1221], ["C", 0.0, 0.8333, 0.1221], ["C", 0.0, 0.3333, 0.1221], ["Si", 0.1667, 0.6667, 0.1628], ["Si", 0.3333, 0.0, 0.1628], ["Si", 0.1667, 0.1667, 0.1628], ["Si", 0.3333, 0.5, 0.1628], ["Si", 0.5, 0.8333, 0.1628], ["Si", 0.5, 0.3333, 0.1628], ["Si", 0.6667, 0.6667, 0.1628], ["Si", 0.8333, 0.0, 0.1628], ["Si", 0.6667, 0.1667, 0.1628], ["Si", 0.8333, 0.5, 0.1628], ["Si", 0.0, 0.8333, 0.1628], ["Si", 0.0, 0.3333, 0.1628], ["C", 1.0, 0.5, 0.1762], ["C", 0.1667, 0.8333, 0.1762], ["C", 0.0, 0.0, 0.1762], ["C", 0.1667, 0.3333, 0.1762], ["C", 0.3333, 0.6667, 0.1762], ["C", 0.3333, 0.1667, 0.1762], ["C", 0.5, 0.5, 0.1762], ["C", 0.6667, 0.8333, 0.1762], ["C", 0.5, 1.0, 0.1762], ["C", 0.6667, 0.3333, 0.1762], ["C", 0.8333, 0.6667, 0.1762], ["C", 0.8333, 0.1667, 0.1762], ["Si", 1.0, 0.5, 0.217], ["Si", 0.1667, 0.8333, 0.217], ["Si", 0.0, 0.0, 0.217], ["Si", 0.1667, 0.3333, 0.217], ["Si", 0.3333, 0.6667, 0.217], ["Si", 0.3333, 0.1667, 0.217], ["Si", 0.5, 0.5, 0.217], ["Si", 0.6667, 0.8333, 0.217], ["Si", 0.5, 1.0, 0.217], ["Si", 0.6667, 0.3333, 0.217], ["Si", 0.8333, 0.6667, 0.217], ["Si", 0.8333, 0.1667, 0.217], ["C", 0.1667, 0.6667, 0.2306], ["C", 0.3333, 0.0, 0.2306], ["C", 0.1667, 0.1667, 0.2306], ["C", 0.3333, 0.5, 0.2306], ["C", 0.5, 0.8333, 0.2306], ["C", 0.5, 0.3333, 0.2306], ["C", 0.6667, 0.6667, 0.2306], ["C", 0.8333, 0.0, 0.2306], ["C", 0.6667, 0.1667, 0.2306], ["C", 0.8333, 0.5, 0.2306], ["C", 0.0, 0.8333, 0.2306], ["C", 0.0, 0.3333, 0.2306], ["H", 0.1667, 0.6667, 0.2536], ["H", 0.3333, 0.0, 0.2536], ["H", 0.1667, 0.1667, 0.2536], ["H", 0.3333, 0.5, 0.2536], ["H", 0.5, 0.8333, 0.2536], ["H", 0.5, 0.3333, 0.2536], ["H", 0.6667, 0.6667, 0.2536], ["H", 0.8333, 0.0, 0.2536], ["H", 0.6667, 0.1667, 0.2536], ["H", 0.8333, 0.5, 0.2536], ["H", 0.0, 0.8333, 0.2536], ["H", 0.0, 0.3333, 0.2536], ["O", 0.6495, 0.7053, 0.8786], ["Si", 0.1359, 0.9974, 0.6413], ["Si", 0.1687, 0.2944, 0.7386], ["O", 0.7239, 0.5111, 0.7667], ["Si", 0.231, 0.9314, 0.7412], ["O", 0.4812, 0.022, 0.6244], ["O", 0.7141, 0.4915, 0.6731], ["O", 0.09, 0.1645, 0.9216], ["O", 0.4619, 0.2691, 0.7689], ["O", 0.2684, 0.4093, 0.8197], ["O", 0.1516, 0.3231, 0.6235], ["Si", 0.6678, 0.3504, 0.6925], ["O", 0.5384, 0.0254, 0.9661], ["O", 0.736, 0.1081, 0.8149], ["Si", 0.4212, 0.2546, 0.7345], ["Nb", 0.9005, 0.1312, 0.9036], ["Si", 0.5909, 0.0127, 0.8329], ["O", 0.909, 0.901, 0.7753], ["O", 0.5897, 0.7356, 0.822], ["Si", 0.8666, 0.5034, 0.776], ["O", 0.4858, 0.5082, 0.7829], ["O", 0.435, 0.8454, 0.9268], ["O", 0.6429, 0.8464, 0.7673], ["O", 0.2831, 0.1469, 0.9625], ["O", 0.5772, 0.647, 0.6643], ["Si", 0.4292, 0.5786, 0.6455], ["O", 0.2771, 0.5038, 0.6634], ["O", 0.3196, 0.6584, 0.9662], ["O", 0.7049, 0.5487, 0.9166], ["O", 0.0809, 0.5692, 0.7044], ["O", 0.9791, 0.331, 0.9196], ["O", 0.626, 0.4152, 0.8178], ["O", 0.3927, 0.6798, 0.6241], ["Si", 0.9441, 0.343, 0.8466], ["O", 0.1389, 0.1969, 0.8598], ["O", 0.797, 0.6611, 0.6282], ["O", 0.5382, 0.4145, 0.8747], ["O", 0.3459, 0.2198, 0.826], ["O", 0.1486, 0.8585, 0.6279], ["O", 0.8689, 0.019, 0.6704], ["Si", 0.6817, 0.5195, 0.9507], ["O", 0.128, 0.9501, 0.9194], ["Si", 0.5908, 0.1495, 0.6463], ["Si", 0.728, 0.6387, 0.6608], ["Si", 0.1327, 0.0667, 0.9423], ["O", 0.0006, 0.5875, 0.7551], ["O", 0.4877, 0.9047, 0.8079], ["O", 0.328, 0.1233, 0.8826], ["O", 1.0, 0.9956, 0.9656], ["Si", 0.9812, 0.3919, 0.7011], ["O", 0.5405, 0.1175, 0.8469], ["O", 0.3977, 0.6484, 0.8667], ["O", 0.5753, 0.3509, 0.7195], ["Si", 0.7902, 0.4989, 0.8332], ["O", 0.8878, 0.2067, 0.8683], ["O", 0.3224, 0.3256, 0.7244], ["O", 0.8572, 0.1152, 0.7658], ["Si", 0.0776, 0.0262, 0.7769], ["O", 0.7137, 0.0365, 0.9207], ["O", 0.1854, 0.9615, 0.773], ["O", 0.6734, 0.2967, 0.6262], ["O", 0.8167, 0.3319, 0.7769], ["Si", 0.774, 0.0266, 0.645], ["O", 0.8013, 0.5978, 0.8602], ["Nb", 0.2294, 0.655, 0.8772], ["Si", 0.5278, 0.7879, 0.7944], ["O", 0.9088, 0.5763, 0.808], ["O", 0.4623, 0.4743, 0.6246], ["O", 0.8538, 0.1611, 0.6224], ["O", 0.2059, 0.4018, 0.7656], ["O", 0.6747, 0.3712, 0.9635], ["O", 0.8615, 0.1988, 0.9671], ["O", 0.8111, 0.3459, 0.7043], ["Si", 0.0019, 0.3459, 0.9533], ["O", 0.177, 0.6534, 0.9173], ["O", 0.9026, 0.9714, 0.8884], ["O", 0.0622, 0.8883, 0.8539], ["O", 0.61, 0.9226, 0.8592], ["O", 0.3456, 0.0831, 0.7268], ["O", 0.8578, 0.9406, 0.7223], ["Si", 0.1041, 0.6843, 0.7293], ["O", 0.0971, 0.1243, 0.8044], ["O", 0.0029, 0.9974, 0.6235], ["O", 0.001, 0.4873, 0.967], ["O", 0.6905, 0.8787, 0.6253], ["Si", 0.1214, 0.4226, 0.6457], ["O", 0.6479, 0.8523, 0.9638], ["Si", 0.5729, 0.4225, 0.7843], ["O", 0.0787, 0.4897, 0.8584], ["Si", 0.851, 0.2143, 0.7916], ["O", 0.9842, 0.311, 0.8142], ["O", 0.1453, 0.3451, 0.9664], ["O", 0.0573, 0.5072, 0.6262], ["Si", 0.5641, 0.7528, 0.8563], ["O", 0.1068, 0.1287, 0.7487], ["Si", 0.9223, 0.9307, 0.69], ["Si", 0.6756, 0.5709, 0.8834], ["O", 0.206, 0.8235, 0.9639], ["O", 0.2614, 0.8141, 0.8625], ["O", 0.9976, 0.3427, 0.6692], ["Si", 0.811, 0.9476, 0.756], ["O", 0.27, 0.7989, 0.7413], ["O", 0.0919, 0.9943, 0.6754], ["O", 0.8423, 0.7623, 0.6818], ["O", 0.0804, 0.8243, 0.7223], ["Nb", 0.1007, 0.0118, 0.8806], ["Si", 0.278, 0.7488, 0.9435], ["Si", 0.2019, 0.2394, 0.828], ["O", 0.8048, 0.3665, 0.8458], ["Nb", 0.4598, 0.231, 0.8568], ["O", 0.3667, 0.6566, 0.787], ["Si", 0.3285, 0.4913, 0.7892], ["Si", 0.5886, 0.9402, 0.9437], ["O", 0.5489, 0.2093, 0.6744], ["O", 0.6686, 0.0701, 0.6615], ["O", 0.5334, 0.512, 0.9635], ["O", 0.8223, 0.6567, 0.9655], ["O", 0.2869, 0.1361, 0.6278], ["O", 0.0492, 0.3146, 0.721]]}, "structure_after_r2scan": {"lattice_angstrom": [[9.228, 5.328, 0.0], [-9.228, 5.328, 0.0], [0.0, 0.0, 46.413]], "sites_fractional": [["Si", 0.0105, 0.5006, 0.592], ["Si", 0.1617, 0.8343, 0.5922], ["Si", 0.9974, 0.9971, 0.5883], ["Si", 0.1628, 0.3287, 0.5883], ["Si", 0.3438, 0.6693, 0.5902], ["Si", 0.3242, 0.16, 0.5922], ["Si", 0.492, 0.4924, 0.5898], ["Si", 0.6691, 0.8404, 0.5902], ["Si", 0.4942, 0.0012, 0.5892], ["Si", 0.6687, 0.3253, 0.5915], ["Si", 0.8235, 0.6619, 0.5929], ["Si", 0.8364, 0.1647, 0.5877], ["C", 0.1722, 0.6712, 0.579], ["C", 0.3268, 0.9978, 0.5768], ["C", 0.1652, 0.1645, 0.5759], ["C", 0.3301, 0.4973, 0.5757], ["C", 0.5021, 0.838, 0.5765], ["C", 0.4989, 0.3272, 0.579], ["C", 0.6607, 0.6652, 0.5782], ["C", 0.8343, 0.9984, 0.5749], ["C", 0.6665, 0.1629, 0.576], ["C", 0.8359, 0.4989, 0.5803], ["C", 0.9929, 0.826, 0.5774], ["C", 0.9994, 0.334, 0.5757], ["Si", 0.1679, 0.6681, 0.5371], ["Si", 0.3315, 0.9995, 0.5363], ["Si", 0.1669, 0.1663, 0.5358], ["Si", 0.3326, 0.4997, 0.5357], ["Si", 0.5005, 0.8344, 0.536], ["Si", 0.4993, 0.3312, 0.537], ["Si", 0.6658, 0.6669, 0.5368], ["Si", 0.8334, 0.9993, 0.5353], ["Si", 0.6665, 0.1659, 0.5358], ["Si", 0.8342, 0.4999, 0.5375], ["Si", 0.9983, 0.8311, 0.5366], ["Si", 0.9998, 0.3339, 0.5356], ["C", 0.1667, 0.5, 0.5227], ["C", 0.3333, 0.8333, 0.5227], ["C", 0.1667, 1.0, 0.5227], ["C", 0.3333, 0.3333, 0.5227], ["C", 0.5, 0.6667, 0.5227], ["C", 0.5, 0.1667, 0.5227], ["C", 0.6667, 0.5, 0.5227], ["C", 0.8333, 0.8333, 0.5227], ["C", 0.6667, 1.0, 0.5227], ["C", 0.8333, 0.3333, 0.5227], ["C", 0.0, 0.6667, 0.5227], ["C", 0.0, 0.1667, 0.5227], ["Si", 0.1667, 0.5, 0.4819], ["Si", 0.3333, 0.8333, 0.4819], ["Si", 0.1667, 1.0, 0.4819], ["Si", 0.3333, 0.3333, 0.4819], ["Si", 0.5, 0.6667, 0.4819], ["Si", 0.5, 0.1667, 0.4819], ["Si", 0.6667, 0.5, 0.4819], ["Si", 0.8333, 0.8333, 0.4819], ["Si", 0.6667, 1.0, 0.4819], ["Si", 0.8333, 0.3333, 0.4819], ["Si", 0.0, 0.6667, 0.4819], ["Si", 0.0, 0.1667, 0.4819], ["C", 0.1667, 0.6667, 0.4684], ["C", 0.3333, 0.0, 0.4684], ["C", 0.1667, 0.1667, 0.4684], ["C", 0.3333, 0.5, 0.4684], ["C", 0.5, 0.8333, 0.4684], ["C", 0.5, 0.3333, 0.4684], ["C", 0.6667, 0.6667, 0.4684], ["C", 0.8333, 0.0, 0.4684], ["C", 0.6667, 0.1667, 0.4684], ["C", 0.8333, 0.5, 0.4684], ["C", 0.0, 0.8333, 0.4684], ["C", 0.0, 0.3333, 0.4684], ["Si", 0.1667, 0.6667, 0.4277], ["Si", 0.3333, 0.0, 0.4277], ["Si", 0.1667, 0.1667, 0.4277], ["Si", 0.3333, 0.5, 0.4277], ["Si", 0.5, 0.8333, 0.4277], ["Si", 0.5, 0.3333, 0.4277], ["Si", 0.6667, 0.6667, 0.4277], ["Si", 0.8333, 0.0, 0.4277], ["Si", 0.6667, 0.1667, 0.4277], ["Si", 0.8333, 0.5, 0.4277], ["Si", 0.0, 0.8333, 0.4277], ["Si", 0.0, 0.3333, 0.4277], ["C", 1.0, 0.5, 0.4142], ["C", 0.1667, 0.8333, 0.4142], ["C", 0.0, 0.0, 0.4142], ["C", 0.1667, 0.3333, 0.4142], ["C", 0.3333, 0.6667, 0.4142], ["C", 0.3333, 0.1667, 0.4142], ["C", 0.5, 0.5, 0.4142], ["C", 0.6667, 0.8333, 0.4142], ["C", 0.5, 1.0, 0.4142], ["C", 0.6667, 0.3333, 0.4142], ["C", 0.8333, 0.6667, 0.4142], ["C", 0.8333, 0.1667, 0.4142], ["Si", 1.0, 0.5, 0.3734], ["Si", 0.1667, 0.8333, 0.3734], ["Si", 0.0, 0.0, 0.3734], ["Si", 0.1667, 0.3333, 0.3734], ["Si", 0.3333, 0.6667, 0.3734], ["Si", 0.3333, 0.1667, 0.3734], ["Si", 0.5, 0.5, 0.3734], ["Si", 0.6667, 0.8333, 0.3734], ["Si", 0.5, 1.0, 0.3734], ["Si", 0.6667, 0.3333, 0.3734], ["Si", 0.8333, 0.6667, 0.3734], ["Si", 0.8333, 0.1667, 0.3734], ["C", 0.1667, 0.6667, 0.3599], ["C", 0.3333, 0.0, 0.3599], ["C", 0.1667, 0.1667, 0.3599], ["C", 0.3333, 0.5, 0.3599], ["C", 0.5, 0.8333, 0.3599], ["C", 0.5, 0.3333, 0.3599], ["C", 0.6667, 0.6667, 0.3599], ["C", 0.8333, 0.0, 0.3599], ["C", 0.6667, 0.1667, 0.3599], ["C", 0.8333, 0.5, 0.3599], ["C", 0.0, 0.8333, 0.3599], ["C", 0.0, 0.3333, 0.3599], ["H", 0.1667, 0.6667, 0.3368], ["H", 0.3333, 0.0, 0.3368], ["H", 0.1667, 0.1667, 0.3368], ["H", 0.3333, 0.5, 0.3368], ["H", 0.5, 0.8333, 0.3368], ["H", 0.5, 0.3333, 0.3368], ["H", 0.6667, 0.6667, 0.3368], ["H", 0.8333, 0.0, 0.3368], ["H", 0.6667, 0.1667, 0.3368], ["H", 0.8333, 0.5, 0.3368], ["H", 0.0, 0.8333, 0.3368], ["H", 0.0, 0.3333, 0.3368], ["Si", 0.9997, 0.5002, 0.0019], ["Si", 0.1761, 0.8312, 0.9985], ["Si", 0.9995, 0.0001, 0.0005], ["Si", 0.1652, 0.3359, 0.0012], ["Si", 0.3319, 0.6648, 0.0009], ["Si", 0.3252, 0.1648, 0.998], ["Si", 0.5046, 0.5023, 0.9988], ["Si", 0.6634, 0.8367, 0.9992], ["Si", 0.5072, 0.0069, 0.0006], ["Si", 0.6682, 0.338, 0.9993], ["Si", 0.8356, 0.6692, 0.0004], ["Si", 0.8382, 0.1721, 0.0019], ["C", 0.1669, 0.6658, 0.0144], ["C", 0.3361, 0.0034, 0.012], ["C", 0.1648, 0.168, 0.0138], ["C", 0.3373, 0.5004, 0.0128], ["C", 0.4983, 0.8348, 0.0137], ["C", 0.4968, 0.3312, 0.012], ["C", 0.6681, 0.6714, 0.0129], ["C", 0.8322, 0.0, 0.0132], ["C", 0.6708, 0.1733, 0.0137], ["C", 0.8336, 0.5022, 0.0141], ["C", 0.006, 0.8342, 0.012], ["C", 0.0018, 0.3362, 0.016], ["Si", 0.1665, 0.6667, 0.0546], ["Si", 0.3337, 0.0007, 0.0536], ["Si", 0.1665, 0.1671, 0.0542], ["Si", 0.3345, 0.4999, 0.054], ["Si", 0.4996, 0.8334, 0.0542], ["Si", 0.4987, 0.3323, 0.0534], ["Si", 0.6666, 0.6677, 0.0538], ["Si", 0.8329, 0.9996, 0.0541], ["Si", 0.6674, 0.1685, 0.0543], ["Si", 0.8332, 0.5, 0.0544], ["Si", 0.0015, 0.833, 0.0537], ["Si", 0.0002, 0.3337, 0.0553], ["C", 0.1667, 0.5, 0.0677], ["C", 0.3333, 0.8333, 0.0677], ["C", 0.1667, 1.0, 0.0677], ["C", 0.3333, 0.3333, 0.0677], ["C", 0.5, 0.6667, 0.0677], ["C", 0.5, 0.1667, 0.0677], ["C", 0.6667, 0.5, 0.0677], ["C", 0.8333, 0.8333, 0.0677], ["C", 0.6667, 1.0, 0.0677], ["C", 0.8333, 0.3333, 0.0677], ["C", 0.0, 0.6667, 0.0677], ["C", 0.0, 0.1667, 0.0677], ["Si", 0.1667, 0.5, 0.1085], ["Si", 0.3333, 0.8333, 0.1085], ["Si", 0.1667, 1.0, 0.1085], ["Si", 0.3333, 0.3333, 0.1085], ["Si", 0.5, 0.6667, 0.1085], ["Si", 0.5, 0.1667, 0.1085], ["Si", 0.6667, 0.5, 0.1085], ["Si", 0.8333, 0.8333, 0.1085], ["Si", 0.6667, 1.0, 0.1085], ["Si", 0.8333, 0.3333, 0.1085], ["Si", 0.0, 0.6667, 0.1085], ["Si", 0.0, 0.1667, 0.1085], ["C", 0.1667, 0.6667, 0.1221], ["C", 0.3333, 0.0, 0.1221], ["C", 0.1667, 0.1667, 0.1221], ["C", 0.3333, 0.5, 0.1221], ["C", 0.5, 0.8333, 0.1221], ["C", 0.5, 0.3333, 0.1221], ["C", 0.6667, 0.6667, 0.1221], ["C", 0.8333, 0.0, 0.1221], ["C", 0.6667, 0.1667, 0.1221], ["C", 0.8333, 0.5, 0.1221], ["C", 0.0, 0.8333, 0.1221], ["C", 0.0, 0.3333, 0.1221], ["Si", 0.1667, 0.6667, 0.1628], ["Si", 0.3333, 0.0, 0.1628], ["Si", 0.1667, 0.1667, 0.1628], ["Si", 0.3333, 0.5, 0.1628], ["Si", 0.5, 0.8333, 0.1628], ["Si", 0.5, 0.3333, 0.1628], ["Si", 0.6667, 0.6667, 0.1628], ["Si", 0.8333, 0.0, 0.1628], ["Si", 0.6667, 0.1667, 0.1628], ["Si", 0.8333, 0.5, 0.1628], ["Si", 0.0, 0.8333, 0.1628], ["Si", 0.0, 0.3333, 0.1628], ["C", 1.0, 0.5, 0.1762], ["C", 0.1667, 0.8333, 0.1762], ["C", 0.0, 0.0, 0.1762], ["C", 0.1667, 0.3333, 0.1762], ["C", 0.3333, 0.6667, 0.1762], ["C", 0.3333, 0.1667, 0.1762], ["C", 0.5, 0.5, 0.1762], ["C", 0.6667, 0.8333, 0.1762], ["C", 0.5, 1.0, 0.1762], ["C", 0.6667, 0.3333, 0.1762], ["C", 0.8333, 0.6667, 0.1762], ["C", 0.8333, 0.1667, 0.1762], ["Si", 1.0, 0.5, 0.217], ["Si", 0.1667, 0.8333, 0.217], ["Si", 0.0, 0.0, 0.217], ["Si", 0.1667, 0.3333, 0.217], ["Si", 0.3333, 0.6667, 0.217], ["Si", 0.3333, 0.1667, 0.217], ["Si", 0.5, 0.5, 0.217], ["Si", 0.6667, 0.8333, 0.217], ["Si", 0.5, 1.0, 0.217], ["Si", 0.6667, 0.3333, 0.217], ["Si", 0.8333, 0.6667, 0.217], ["Si", 0.8333, 0.1667, 0.217], ["C", 0.1667, 0.6667, 0.2306], ["C", 0.3333, 0.0, 0.2306], ["C", 0.1667, 0.1667, 0.2306], ["C", 0.3333, 0.5, 0.2306], ["C", 0.5, 0.8333, 0.2306], ["C", 0.5, 0.3333, 0.2306], ["C", 0.6667, 0.6667, 0.2306], ["C", 0.8333, 0.0, 0.2306], ["C", 0.6667, 0.1667, 0.2306], ["C", 0.8333, 0.5, 0.2306], ["C", 0.0, 0.8333, 0.2306], ["C", 0.0, 0.3333, 0.2306], ["H", 0.1667, 0.6667, 0.2536], ["H", 0.3333, 0.0, 0.2536], ["H", 0.1667, 0.1667, 0.2536], ["H", 0.3333, 0.5, 0.2536], ["H", 0.5, 0.8333, 0.2536], ["H", 0.5, 0.3333, 0.2536], ["H", 0.6667, 0.6667, 0.2536], ["H", 0.8333, 0.0, 0.2536], ["H", 0.6667, 0.1667, 0.2536], ["H", 0.8333, 0.5, 0.2536], ["H", 0.0, 0.8333, 0.2536], ["H", 0.0, 0.3333, 0.2536], ["O", 0.6529, 0.6853, 0.8773], ["Si", 0.1363, 0.9941, 0.6411], ["Si", 0.1664, 0.2745, 0.738], ["O", 0.7241, 0.4917, 0.7663], ["Si", 0.2316, 0.9129, 0.7408], ["O", 0.4811, 0.0181, 0.6241], ["O", 0.7125, 0.4842, 0.6737], ["O", 0.098, 0.1632, 0.9208], ["O", 0.461, 0.2497, 0.7687], ["O", 0.2684, 0.3842, 0.8191], ["O", 0.1524, 0.3205, 0.6233], ["Si", 0.6674, 0.3411, 0.6923], ["O", 0.5405, 0.0237, 0.966], ["O", 0.7378, 0.088, 0.8148], ["Si", 0.4205, 0.2363, 0.7342], ["Nb", 0.9036, 0.1242, 0.9043], ["Si", 0.5926, 0.9921, 0.8327], ["O", 0.9069, 0.8802, 0.7742], ["O", 0.5862, 0.7121, 0.8217], ["Si", 0.8665, 0.4843, 0.7758], ["O", 0.4855, 0.4884, 0.7823], ["O", 0.4372, 0.8432, 0.9266], ["O", 0.64, 0.825, 0.7668], ["O", 0.2873, 0.1488, 0.9628], ["O", 0.5771, 0.6413, 0.6644], ["Si", 0.4292, 0.5754, 0.6455], ["O", 0.2769, 0.5005, 0.6633], ["O", 0.3204, 0.6557, 0.9659], ["O", 0.7034, 0.5335, 0.9167], ["O", 0.0828, 0.5523, 0.7043], ["O", 0.9805, 0.3245, 0.9195], ["O", 0.6267, 0.3965, 0.8173], ["O", 0.3936, 0.6766, 0.6241], ["Si", 0.9491, 0.3285, 0.8459], ["O", 0.139, 0.1709, 0.8591], ["O", 0.7932, 0.6519, 0.628], ["O", 0.539, 0.3929, 0.8745], ["O", 0.3473, 0.1955, 0.8257], ["O", 0.1482, 0.8555, 0.6276], ["O", 0.8657, 0.0115, 0.6704], ["Si", 0.6809, 0.5131, 0.951], ["O", 0.1316, 0.9456, 0.9215], ["Si", 0.5903, 0.1453, 0.6458], ["Si", 0.7265, 0.6304, 0.6606], ["Si", 0.1378, 0.0685, 0.943], ["O", 0.0004, 0.5689, 0.7549], ["O", 0.4888, 0.8851, 0.8076], ["O", 0.3269, 0.0997, 0.8824], ["O", 0.0021, 0.9987, 0.9655], ["Si", 0.9802, 0.3758, 0.7007], ["O", 0.5417, 0.0958, 0.8469], ["O", 0.3985, 0.6298, 0.8673], ["O", 0.5754, 0.3359, 0.7198], ["Si", 0.7904, 0.4784, 0.8329], ["O", 0.8977, 0.1938, 0.8678], ["O", 0.3194, 0.3042, 0.7237], ["O", 0.8557, 0.0953, 0.7657], ["Si", 0.0754, 0.0052, 0.776], ["O", 0.7144, 0.0332, 0.9204], ["O", 0.1846, 0.9423, 0.7724], ["O", 0.673, 0.2934, 0.6261], ["O", 0.8171, 0.3128, 0.7766], ["Si", 0.7731, 0.0223, 0.6448], ["O", 0.8024, 0.5737, 0.8605], ["Nb", 0.2317, 0.6417, 0.8768], ["Si", 0.5259, 0.7664, 0.7941], ["O", 0.9087, 0.558, 0.8078], ["O", 0.4616, 0.4716, 0.6245], ["O", 0.8532, 0.1571, 0.6224], ["O", 0.2053, 0.3809, 0.7652], ["O", 0.6742, 0.3658, 0.9639], ["O", 0.8609, 0.1959, 0.967], ["O", 0.8108, 0.3344, 0.7036], ["Si", 0.0013, 0.3427, 0.9534], ["O", 0.1802, 0.6515, 0.9166], ["O", 0.9019, 0.9587, 0.891], ["O", 0.0554, 0.8566, 0.8583], ["O", 0.6137, 0.9022, 0.8587], ["O", 0.3468, 0.0647, 0.7264], ["O", 0.8549, 0.9266, 0.7218], ["Si", 0.1049, 0.6665, 0.7293], ["O", 0.0963, 0.0999, 0.8041], ["O", 0.0031, 0.9947, 0.6235], ["O", 0.9999, 0.4839, 0.9666], ["O", 0.6895, 0.8749, 0.6252], ["Si", 0.1217, 0.4188, 0.6454], ["O", 0.6488, 0.8498, 0.9638], ["Si", 0.5733, 0.4035, 0.784], ["O", 0.0822, 0.4776, 0.8572], ["Si", 0.8511, 0.1953, 0.7916], ["O", 0.9863, 0.2927, 0.8136], ["O", 0.1445, 0.3417, 0.9663], ["O", 0.0574, 0.5037, 0.6263], ["Si", 0.5638, 0.7315, 0.8561], ["O", 0.1041, 0.1087, 0.7481], ["Si", 0.9208, 0.9227, 0.6894], ["Si", 0.6757, 0.5496, 0.8832], ["O", 0.2086, 0.8211, 0.9638], ["O", 0.2701, 0.798, 0.86], ["O", 0.9982, 0.3311, 0.6687], ["Si", 0.8081, 0.9283, 0.7556], ["O", 0.2705, 0.7808, 0.7412], ["O", 0.0908, 0.989, 0.6752], ["O", 0.8439, 0.7554, 0.6808], ["O", 0.0811, 0.8059, 0.7219], ["Nb", 0.0977, 0.9927, 0.8824], ["Si", 0.2795, 0.7463, 0.9432], ["Si", 0.2034, 0.2145, 0.8275], ["O", 0.8059, 0.3452, 0.8446], ["Nb", 0.4594, 0.2076, 0.857], ["O", 0.3646, 0.6348, 0.7868], ["Si", 0.3275, 0.4696, 0.7889], ["Si", 0.5899, 0.9376, 0.9439], ["O", 0.5463, 0.203, 0.6739], ["O", 0.6686, 0.067, 0.6613], ["O", 0.5336, 0.5079, 0.9635], ["O", 0.8208, 0.6527, 0.9653], ["O", 0.2865, 0.1331, 0.6276], ["O", 0.0468, 0.2957, 0.7204]]}, "definitions": "The barrier for holes is the channel's valence edge less the insulator's, and that for electrons is the insulator's conduction edge less the channel's. By our own rule, the glass's valence edge passes over one filled level for every 20 anions, which in oxides usually puts it 0.2 to 0.7 eV under the highest, and with nitrogen can put it further. Its conduction edge passes over up to as many empty levels that are spread over fewer than ten atoms.", "run_times": ["r²SCAN and HSE06 on the channel's crystal (8 atoms): 8 s on 16 vCPUs (Intel Xeon).", "melt, quench and vibrations of the glass with PET-MAD, 6 runs (113 atoms): 2,603 to 3,051 s each on 4 vCPUs (AMD EPYC).", "r²SCAN relaxation of the glass in the DFT code, 6 runs (113 atoms): 96 to 999 s each on 16 vCPUs (AMD EPYC, Intel Xeon).", "levels of the glass in the DFT code, once with HSE06 and twice with dielectric-dependent PBE0, 6 runs (113 atoms): 192 to 512 s each on 16 vCPUs (AMD EPYC, Intel Xeon).", "melt and quench of the insulator on the channel with PET-MAD, 10 runs (287 atoms): 746 to 1,639 s each on 16 vCPUs (AMD EPYC, Intel Xeon).", "r²SCAN relaxation of the stack in the DFT code, 10 runs (383 atoms): 158 to 807 s each on 16 vCPUs (AMD EPYC, Intel Xeon)."]}